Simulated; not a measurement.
{"formula": "SnGeTe2", "space_group": "R-3m", "property": "surface energy and band edges", "of": {"face": "(0 0 0 1)", "termination": "half a plane of Ge, with Te at 1.65 Å beneath it as cut"}, "method": {"name": "r²SCAN+rVV10 on a slab, with HSE06 for the band edges that are marked so", "program": "dft", "known_error": "In our tests on ten faces, ionisation energies were on average 0.4 eV off in HSE06 and 0.8 in r²SCAN, and up to 1.1 and 1.7 too low (MgO), and seven faces' affinities 0.3 and 0.4 eV off on average, and up to 0.9 and 1.2; the surface energy is untested."}, "notes": ["The cut leaves half of one plane on each side, and a face that ends in a whole plane can have very different values.", "The cut breaks 18.4 Ge–Te (3.00 Å) bonds per nm², for the two new faces together.", "The slab is bare and stoichiometric. A learned potential (PET-OMat) chose its cut and starting positions, from which r²SCAN+rVV10 relaxed it, with its middle held. A reconstruction may have been missed.", "The remaining notes are on the crystal's structure and ground state.", "With spin–orbit coupling a gap in r²SCAN+rVV10 is usually too narrow, so it needn't be nearer the real one than the gap without."], "caution": "Some of these results are doubtful; see the notes after them.", "values": {"surface_energy_J_per_m2": 0.42, "ionisation_energy_eV": 4.21, "electron_affinity_eV": 4.03, "ionisation_energy_hse06_eV": 4.25, "electron_affinity_hse06_eV": 3.82, "gap_at_face_eV": 0.18, "tensile_surface_stress_averaged_over_directions_N_per_m": 0.0, "outer_atoms_move_out_from_slab_middle_A": {"Ge": -0.39}}, "structure": {"cell": {"a": 4.337, "c": 21.304}, "sites": [["Sn", "3a", 0, 0, 0], ["Ge", "3b", 0, 0, 0.5], ["Te", "6c", 0, 0, 0.2443]], "relaxed_in": "r²SCAN+rVV10", "starting_structure": "a calculated one from the Alexandria database", "slab": {"atoms": 24, "thickness_A": 21.3, "surface_cell": {"a": 4.34, "b": 7.51, "gamma": 90.0}}}, "ground_state": {"method": "r²SCAN+rVV10", "program": "dft", "energy_above_hull_meV_per_atom": 36, "magnetic_order": "none"}, "notes_on_the_results": {"notes": ["The values leave out spin–orbit coupling, which takes the crystal's gap from 0.18 to 0.00 eV, and can move both band edges. If it inverts the bands, the real face may have states that cross the gap.", "Another cut of this face gives 0.41 J/m².", "The remaining notes are on the crystal's structure and ground state.", "In r²SCAN+rVV10, a gap as narrow as this crystal's is often half the real one, or less."]}, "run_times": {"this_property": ["The learned potential PET-OMat, first guess at the structure, which DFT may not use (4 atoms): 9 s on 4 vCPUs (Intel Xeon).", "The learned potential PET-OMat, screening and relaxations of candidate slabs, 3 runs (at most 128 atoms): from 21 s (1 face) to 1.9 min (13 faces) on 16 vCPUs, summing to 2.6 min.", "r²SCAN+rVV10 relaxation in a fixed cell, 10 runs (cell with vacuum): from 19 s (16 atoms, 18 k-points, 5 steps) to 70 s (48 atoms, 9 k-points, 7 steps) on 16 vCPUs (AMD EPYC), summing to 5.8 min.", "r²SCAN+rVV10 single point, 12 runs (cell with vacuum): from 11 s (16 atoms, 28 k-points) to 49 s (48 atoms, 16 k-points) on 16 vCPUs (AMD EPYC), summing to 4.7 min.", "r²SCAN+rVV10 single point, 6 runs: from 15 s (4 atoms, 308 k-points) to 29 s (20 atoms, 8 k-points, cell with vacuum) on 4 vCPUs (AMD EPYC), summing to 2.2 min.", "r²SCAN+rVV10 single point with band energies, 5 runs (cell with vacuum): from 36 s (28 atoms, 28 k-points, bands at 26 k-points) to 1.9 min (48 atoms, 16 k-points, bands at 20 k-points) on 16 vCPUs (AMD EPYC), summing to 5.3 min.", "r²SCAN+rVV10 single point with band energies, 2 runs (4 atoms, bands at 1 k-point): 7 s (108 k-points) and 9 s (196 k-points) on 4 vCPUs (AMD EPYC).", "HSE06 single point with band energies, 4 runs (4 atoms, 108 k-points): from 9 s to 16 s (both of those: bands at 3 k-points) on 16 vCPUs (AMD EPYC), summing to 48 s.", "HSE06 single point, 5 runs (cell with vacuum): from 4.3 min (16 atoms, 12 k-points) to 78 min (32 atoms, 6 k-points) on 16 vCPUs (AMD EPYC), summing to 2.8 h.", "Together these used 51 vCPU-hours.", "These runs were for 5 cuts of its faces together."]}}